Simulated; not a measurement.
{"formula": "CrFeIr6", "space_group": "P4/mmm", "property": "magnetic moments under pressure", "method": {"name": "r²SCAN, from cells of slightly less and more volume with the shape and atoms relaxed, at 0 K", "program": "dft", "known_error": "In our tests of r²SCAN on three strongly magnetic metals, the net moment's fall with pressure was within 12% of the measured one in two of them, but three times too small in YFe₂, and in 29 crystals whose d ln m/d ln V was 1 or more, another meta-GGA found no magnetic order in half, and typically differed by a factor of two in the rest."}, "notes": ["The values leave out spin–orbit coupling.", "The remaining notes are on the crystal's structure and ground state.", "r²SCAN puts the magnetic metals Cr, Fe and Co too low in energy beside many of their compounds, so one that has been made can seem unstable, most of all where that element is among its competing phases.", "r²SCAN can give a metal moments that are too large, or that the real one lacks, and can choose the wrong order."], "caution": "The crystal's structure or ground state is in some doubt; see the notes after the results.", "values": {"log_moment_slope_with_log_volume": 1.73, "hydrostatic_bulk_modulus_GPa": 305}, "structure": {"cell": {"a": 3.807, "c": 7.617}, "sites": [["Cr", "1a", 0, 0, 0], ["Fe", "1b", 0, 0, 0.5], ["Ir", "1c", 0.5, 0.5, 0], ["Ir", "1d", 0.5, 0.5, 0.5], ["Ir", "4i", 0, 0.5, 0.2479]], "relaxed_in": "r²SCAN", "starting_structure": "a calculated one from the Alexandria database"}, "ground_state": {"method": "r²SCAN", "program": "dft", "energy_above_hull_meV_per_atom": 23, "magnetic_order": "ferrimagnetic", "kind_of_order_is_decided_in_this_method": false}, "notes_on_the_results": {"notes": ["With 2% less and more volume (steps of 0.02 in ln V), and the shape and atoms relaxed, in the same magnetic order, the pressure changes by +6.40 and −5.80 GPa, which is a bulk modulus of 305 GPa. Each 1% of volume changes a by 0.33% and c by 0.33%.", "The integral of the spin density's size, which is 0.94 μB per atom, changes by −3.48% when squeezed and by +3.45% when stretched, so d ln m/d ln V is 1.73. The net moment changes by −0.028 and +0.038 μB per formula unit.", "The remaining notes are on the crystal's structure and ground state.", "The magnetic order is undecided, since the lowest states are too close to rank with confidence."]}, "run_times": {"this_property": ["r²SCAN relaxation in a fixed cell, 5 runs (8 atoms, 810 k-points, spin-polarised): from 9 s (1 step) to 17 s (3 steps) on 16 vCPUs (AMD EPYC), summing to 67 s."]}}